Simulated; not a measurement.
{"formula": "La2Ir2Ga", "space_group": "C2/c", "property": "Mössbauer parameters", "of": {"nucleus": "193Ir"}, "method": {"name": "r²SCAN", "program": "dft", "known_error": "These runs use's own PAW data, which differ from the ground state's."}, "notes": ["Spin–orbit coupling is left out, which can move the gradients at and beside Ir. In our tests it moved some heavy elements' by next to nothing, and Bi's in Bi₂Se₃ by over half."], "values": {"sites": {"Ir": {"isomer_shift_mm_per_s": 1.47, "quadrupole_splitting_mm_per_s": 6.31, "Vzz_1e21_V_per_m2": 37.8, "asymmetry": 0.72, "Vzz_axis": "at 86° to its shortest bond (to Ga)"}}}, "structure": {"cell": {"a": 10.14, "b": 5.698, "c": 7.921, "beta": 103.93}, "sites": [["La", "8f", 0.146, 0.152, 0.1472], ["Ir", "8f", 0.1331, 0.3624, 0.5064], ["Ga", "4e", 0, 0.6277, 0.25]], "relaxed_in": "r²SCAN", "starting_structure": "a calculated one from the Alexandria database"}, "ground_state": {"method": "r²SCAN", "program": "dft", "energy_above_hull_meV_per_atom": 0, "magnetic_order": "none"}, "notes_on_the_results": {"notes": ["The parameters are for atoms at rest. Velocities are for the γ ray of 73 keV. The splitting has the sign of eQVzz, for the ground level's tabulated quadrupole moment Q of +751 mb (Stone, IAEA, INDC(NDS)-0833, 2021).", "By Löwdin's projections in the DFT code, Ir's d orbitals hold 8.08 electrons, and dxy + dx²−y² − (dxz + dyz)/2 − dz² is −0.14, with z along the axis of Vzz. These counts move charge from anions to cations, so they compare only between sites with like neighbours, and to about 0.03 electron. A positive imbalance makes Vzz more positive, but uneven p orbitals, which aren't counted, often outweigh it.", "The isomer shift is against Ir metal, from the density at the nucleus by a straight line that is fitted to the measured shifts of 7 sites. So few sites make the known error itself unsure, and five of them are complex ions, which we calculated in salts of our own choice."]}, "run_times": {"this_property": ["r²SCAN single point with electric field gradients (10 atoms, 1,920 k-points): 3.6 min on 16 vCPUs (Intel Xeon).", "r²SCAN single point with electric field gradients on a coarser k-mesh as a check (10 atoms, 810 k-points): 2.1 min on 4 vCPUs (Intel Xeon).", "r²SCAN single point (10 atoms, 400 k-points): 20 s on 16 vCPUs (AMD EPYC).", "Together these used 72 vCPU-minutes."]}}